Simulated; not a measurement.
{"material": "P4₂/mnm TiO₂(100) on Fm-3m Ni(100)", "what": "A dielectric film's permittivity, and the inverse capacitance of its ideal interface, calculated in r²SCAN+rVV10", "check_against_measurements": "The interface capacitance from this method failed its check against measurements, so it is only an ideal, abrupt interface's and shouldn't be taken for a real device's. On six measured capacitors it did worse than guessing, being about 60 m²/F too low for two of amorphous Al₂O₃, for which sapphire stood in, and from 7 too low to 9 too high for the others. The permittivities were far better than guessing, but also missed the bars that were set beforehand: the static one through a few crystals with soft modes, and the electronic one narrowly.", "cell": {"method": "Both lattices are from r²SCAN+rVV10 in VASP, and the electrode is strained to fit the film. This is the pair's smallest fit, whose faces needn't be those that would grow. The learned potential PET-MAD, with D3's dispersion, relaxed 32 placings and chose the endings and how the two lie. The potential has no spin, so it held the electrode rigid, with stand-ins for any Fe or Co. r²SCAN+rVV10 in our DFT code then relaxed the stack to 0.01 eV/Å, within any symmetry that it nearly had, and with the electrode's last 3 Å held where that potential left it. In DFT the electrode started as a ferromagnet. It wasn't searched for unstable modes, and nothing tests whether the two would react.", "film": {"bulk_lattice_lengths_A": [4.587, 4.587, 2.957], "atoms": 90, "thickness_between_outer_atoms_A": 22.6, "plane_at_the_interface_before_relaxing": "3 O"}, "electrode": {"bulk_lattice_lengths_A": [3.469, 3.469, 3.469], "atoms": 42, "thickness_between_outer_atoms_A": 8.9, "plane_at_the_interface_before_relaxing": "7 Ni", "strain_in_the_plane": "+1.5% and −4.8%"}, "shortest_distance_across": "1.84 Å, from the electrode's Ni to the film's O"}, "with_frozen_ions": {"method": "r²SCAN+rVV10, with electrons and then holes drawn in by a charged sheet over the film. The ions are frozen.", "program": "our DFT code", "no_value": "The gate changed the filling of the film's own levels by more than our limit, which is 2% of the added carriers, with both electrons and holes. That says nothing of a real stack's leakage, since this functional's gaps are too narrow and the levels may belong to the film's cut faces."}, "bulk_crystal": {"method": "The dielectric response of the film's bulk crystal in r²SCAN+rVV10, along the film's normal, at 0 K and in a fixed cell", "program": "our DFT code", "known_error": "Against measurements, the electronic value was 5% too high on average (41 crystals). The static one was a median of 5% off (43), but up to 60% too high where a mode is soft, and over three times too high in rutile.", "warnings": ["Some of these results are doubtful; see the notes after them."], "pressure_at_this_lattice_GPa": -1.0, "static_permittivity": 311.0, "electronic_permittivity": 6.61, "notes_on_the_results": {"warnings": ["The static dielectric tensor may be off by 0.2% because a polar mode is soft. Rerun with .accuracy('high') and without any SCF tolerance, then compare the two tensors."]}}, "structure": {"about": "As relaxed above. The first 90 atoms are the film's.", "cell_in_the_plane_A": [[2.957, 4.587], [-5.915, 4.587]], "symbols": "O Ti O O Ti O O Ti O O Ti O O Ti O O Ti O O Ti O O Ti O O Ti O O Ti O O Ti O O Ti O O Ti O O Ti O O Ti O O Ti O O Ti O O Ti O O Ti O O Ti O O Ti O O Ti O O Ti O O Ti O O Ti O O Ti O O Ti O O Ti O O Ti O O Ti O Ni Ni Ni Ni Ni Ni Ni Ni Ni Ni Ni Ni Ni Ni Ni Ni Ni Ni Ni Ni Ni Ni Ni Ni Ni Ni Ni Ni Ni Ni Ni Ni Ni Ni Ni Ni Ni Ni Ni Ni Ni Ni", "positions_A": "-2.97 6.24 38.94; -1.49 6.75 37.98; -2.97 7.94 37.19; -1.49 5.55 36.59; -2.97 4.50 35.74; -4.45 3.69 34.84; -2.97 5.99 34.31; -1.49 6.82 33.41; -2.97 7.79 32.53; -1.49 5.49 32.02; -2.97 4.54 31.14; -4.45 3.67 30.23; -2.97 5.97 29.72; -1.49 6.84 28.84; -2.97 7.77 27.94; -1.49 5.47 27.43; -2.97 4.54 26.56; -4.45 3.67 25.64; -2.96 5.96 25.13; -1.49 6.85 24.27; -2.97 7.78 23.35; -1.49 5.49 22.82; -2.95 4.51 21.98; -4.45 3.66 21.08; -2.99 5.95 20.49; -1.49 6.84 19.74; -2.96 7.85 18.78; -1.43 5.64 18.22; -3.00 4.60 17.62; -4.33 3.64 16.64; -0.01 1.66 38.94; -4.45 6.75 37.98; -0.01 3.35 37.19; -4.45 5.55 36.59; -2.97 9.09 35.74; 1.47 3.69 34.84; -0.01 1.40 34.31; 1.47 2.23 33.41; -0.01 3.20 32.53; -4.45 5.49 32.02; -0.01 -0.05 31.14; 1.47 3.67 30.23; -0.01 1.38 29.72; 1.47 2.25 28.85; -0.01 3.18 27.94; -4.44 5.47 27.43; -0.01 -0.04 26.57; 1.47 3.67 25.64; -0.01 1.37 25.13; 1.47 2.28 24.28; -0.01 3.19 23.36; -4.44 5.49 22.83; 0.00 0.00 22.02; 1.47 3.68 21.05; 0.00 1.38 20.50; 1.47 2.34 19.68; -0.04 3.25 18.72; -4.49 5.66 18.12; -2.93 9.05 17.35; 1.50 3.64 16.44; -0.01 6.24 38.94; -1.49 2.16 37.98; -2.97 3.35 37.19; 1.47 5.55 36.59; -0.01 4.50 35.74; -1.49 3.69 34.84; -0.01 5.99 34.31; -1.49 2.23 33.41; -2.97 3.20 32.53; 1.47 5.49 32.02; -0.01 4.54 31.14; -1.49 3.67 30.23; -0.01 5.97 29.72; -1.49 2.25 28.85; -2.97 3.18 27.94; 1.47 5.47 27.43; -0.01 4.55 26.57; -1.49 3.67 25.64; -0.01 5.96 25.13; -1.49 2.26 24.29; -2.96 3.19 23.35; 1.47 5.49 22.83; -0.02 4.53 21.99; -1.47 3.66 21.07; 0.01 5.96 20.52; -1.48 2.20 19.65; -2.94 3.28 18.86; 1.45 5.60 18.10; -0.02 4.55 17.40; -1.61 4.08 16.35; 2.70 4.20 6.00; -3.64 7.15 7.77; 2.70 4.20 9.54; -3.64 7.14 11.30; 2.70 4.18 13.06; -3.70 7.09 14.94; -1.53 1.58 6.00; 1.01 4.53 7.77; -1.53 1.58 9.54; 1.01 4.52 11.29; -1.54 1.57 13.05; 1.06 4.63 14.88; 0.59 2.89 6.00; 0.16 1.25 7.77; 0.58 2.88 9.54; 0.16 1.25 11.31; 0.59 2.90 13.07; 0.17 1.24 14.71; -2.79 3.54 6.00; -0.26 6.49 7.77; -2.79 3.54 9.54; -0.27 6.49 11.30; -2.80 3.55 13.06; -0.28 6.49 14.75; -0.68 4.85 6.00; -1.10 3.21 7.77; -0.68 4.85 9.53; -1.10 3.22 11.30; -0.67 4.85 13.08; -1.12 3.10 14.82; -4.06 5.51 6.00; -4.48 3.87 7.77; -4.06 5.51 9.54; -4.48 3.87 11.31; -4.04 5.52 13.09; -4.51 3.90 14.83; -1.95 6.82 6.00; -2.37 5.18 7.77; -1.95 6.82 9.54; -2.37 5.18 11.30; -1.98 6.81 13.10; -2.33 5.20 14.88"}, "run_times": ["structure search with the learned potential PET-MAD and D3 (132 atoms): 209 s on 16 vCPUs (Intel Xeon).", "r²SCAN+rVV10 relaxation of the stack in our DFT code (132 atoms): 1,361 s on 32 vCPUs (AMD EPYC).", "r²SCAN+rVV10 gating of the stack with frozen ions in our DFT code, 2 runs (132 atoms): 925 to 1,503 s each on 60 vCPUs (AMD EPYC, Intel Xeon).", "r²SCAN+rVV10 dielectric response of the bulk crystal in our DFT code (6 atoms): 30 s on 16 vCPUs (Intel Xeon)."]}